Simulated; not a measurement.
{"formula": "Bi2MgO6", "space_group": "P4_2/mnm", "property": "core-level binding energy in X-ray photoemission", "of": {"line": "Mg 2p3/2"}, "method": {"name": "HSE06 without the valence electrons' spin–orbit coupling, with a core electron taken out of one atom in a supercell of 72 atoms, and the valence electrons relaxed (ΔSCF)", "program": "dft", "known_error": "In our tests without moments, this calculation in HSE06 missed 25 measured lines of B to Ti by 0.45 eV on average, mostly on the low side."}, "notes": ["The hole leaves the supercell charged. The DFT code adds 0.35 eV for its periodic images, with the electrons' permittivity of 6.0 that it gives in r²SCAN.", "Counted from the valence band's top, an energy tells as much of that top as of the atom's charge, and a spectrum that is counted from the Fermi level would lie higher.", "The energies are the calculation's own, with no measured line to set their scale. In the supercell, the DFT code's search for a lower state of the electrons was off. Satellites, vibrations and surfaces are left out.", "The remaining notes are on the crystal's structure and ground state.", "The ground state's two gaps alone don't show whether spin–orbit coupling has inverted the bands."], "caution": "The crystal's structure or ground state is in some doubt; see the notes after the results.", "structure": {"cell": {"a": 4.843, "c": 9.762}, "sites": [["Bi", "4e", 0, 0, 0.333], ["Mg", "2a", 0, 0, 0], ["O", "4f", 0.3035, 0.3035, 0], ["O", "8j", 0.3075, 0.3075, 0.3344]], "relaxed_in": "r²SCAN", "starting_structure": "a calculated one from the Materials Project"}, "values": {"binding_energy_from_the_valence_band_top_eV": 46.39, "counted_from": "the valence band's top"}, "ground_state": {"method": "r²SCAN", "program": "dft", "energy_above_hull_meV_per_atom": 14, "magnetic_order": "none"}, "notes_on_the_results": {"notes": ["The same calculation in plain r²SCAN gives 48.60 eV. Part of that difference is the core's own, and alike in all of the element's crystals.", "The remaining notes are on the crystal's structure and ground state.", "In r²SCAN, a gap as narrow as this crystal's is often half the real one, or less."]}, "run_times": {"this_property": ["HSE06 single point (18 atoms, 108 k-points): 44 s on 16 vCPUs (AMD EPYC).", "r²SCAN DFPT permittivity and Born charges with their ground state (18 atoms, 150 k-points, 256-point k-mesh for the density and further k-points of its own for the field's response): 1.8 min on 16 vCPUs (AMD EPYC).", "pydefect, image-charge correction: 2 s on 4 vCPUs (AMD EPYC).", "HSE06 ΔSCF core-level binding energy from a ground state and a spin-polarised core-hole run (72 atoms, 3×3×3 k-mesh): 25 min on 32 vCPUs (Intel Xeon).", "r²SCAN single point (18 atoms, 108 k-points): 8 s on 4 vCPUs (AMD EPYC).", "r²SCAN ΔSCF core-level binding energy from a ground state and a spin-polarised core-hole run (72 atoms, 3×3×3 k-mesh): 98 s on 16 vCPUs (AMD EPYC).", "Together these used 14 vCPU-hours."]}}